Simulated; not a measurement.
{"formula": "Zn2TiO4", "space_group": "P4_322", "property": "Raman spectrum", "method": {"name": "harmonic modes at Γ, from force constants, Born charges and Raman tensors by perturbation theory in r²SCAN, with Placzek's formula for a powder's areas at 532 nm and 300 K, off resonance", "program": "The DFT code, with our own scripts for the modes, their symmetries and their areas", "known_error": "In our tests on 40 insulators, half of 110 measured Raman lines were met within 1.4%, and nine in ten within 7%; the line of largest area was the one that is measured strongest in 8 of 10 crystals (whose spectra we took from memory), and no efficiency was set against a measured one."}, "notes": ["Strongest means of largest area. Widths aren't calculated, and a narrow line may stand taller.", "Only a few kinds of bond are examined in naming a mode's motion, so it may also stretch others.", "The remaining notes are on the crystal's structure and ground state.", "The gap in r²SCAN is typically 20 to 30% too narrow, by our tests."], "caution": "Some of these results are doubtful; see the notes after them.", "structure": {"cell": {"a": 5.999, "c": 8.38}, "sites": [["Zn", "4a", 0, 0.2432, 0], ["Zn", "4c", 0.2534, 0.2534, 0.625], ["Ti", "4b", 0.5, 0.2376, 0], ["O", "8d", 0.0244, 0.2646, 0.2503], ["O", "8d", 0.265, 0.4844, 0.0168]], "relaxed_in": "r²SCAN", "starting_structure": "a measured one from the Crystallography Open Database"}, "values": {"lines_allowed_by_symmetry": 50, "strongest_line_cm-1": 712, "strongest_line_percent_of_area": 24, "strongest_line_efficiency_1e-9_per_cm_per_sr": 310, "total_efficiency_1e-9_per_cm_per_sr": 1300, "lines": [{"frequency_cm-1": 87, "symmetry": "E", "area_percent_of_strongest": 2, "kinetic_energy_and_motion": "Zn 69%, Ti 26%"}, {"frequency_cm-1": 88, "symmetry": "B1", "area_percent_of_strongest": 7, "kinetic_energy_and_motion": "Zn 85%"}, {"frequency_cm-1": 93, "symmetry": "B2", "area_percent_of_strongest": 19, "kinetic_energy_and_motion": "Zn 52%, Ti 39%"}, {"frequency_cm-1": 113, "symmetry": "A1", "area_percent_of_strongest": "<1", "kinetic_energy_and_motion": "Zn 85%"}, {"frequency_cm-1": 114, "symmetry": "B1", "area_percent_of_strongest": 3, "kinetic_energy_and_motion": "Zn 63%, Ti 27%"}, {"frequency_cm-1": 129, "symmetry": "E", "area_percent_of_strongest": 5, "kinetic_energy_and_motion": "Zn 74%, Ti 22%"}, {"frequency_cm-1": 133, "symmetry": "B2", "area_percent_of_strongest": "<1", "kinetic_energy_and_motion": "Zn 82%"}, {"frequency_cm-1": 151, "symmetry": "E", "area_percent_of_strongest": 2, "kinetic_energy_and_motion": "Zn 89%"}, {"frequency_cm-1": 154, "symmetry": "E", "area_percent_of_strongest": 8, "kinetic_energy_and_motion": "Zn 76%, Ti 16%"}, {"frequency_cm-1": 162, "symmetry": "A1", "area_percent_of_strongest": 36, "kinetic_energy_and_motion": "Zn 79%, Ti 19%"}, {"frequency_cm-1": 164, "symmetry": "B2", "area_percent_of_strongest": 7, "kinetic_energy_and_motion": "Zn 75%, Ti 19%"}, {"frequency_cm-1": 169, "symmetry": "E", "area_percent_of_strongest": "<1", "kinetic_energy_and_motion": "Zn 82%"}, {"frequency_cm-1": 169, "symmetry": "B1", "area_percent_of_strongest": 1, "kinetic_energy_and_motion": "Zn 90%"}, {"frequency_cm-1": 212, "symmetry": "E", "area_percent_of_strongest": "<1", "kinetic_energy_and_motion": "Zn 36%, O 35%, Ti 28%"}, {"frequency_cm-1": 237, "symmetry": "E", "area_percent_of_strongest": "<1", "kinetic_energy_and_motion": "O 56%, Zn 27%, Ti 17%"}, {"frequency_cm-1": 243, "symmetry": "B2", "area_percent_of_strongest": 13, "kinetic_energy_and_motion": "Zn 55%, Ti 43%"}, {"frequency_cm-1": 270, "symmetry": "B1", "area_percent_of_strongest": "<1", "kinetic_energy_and_motion": "Zn 37%, O 32%, Ti 31%"}, {"frequency_cm-1": 276, "symmetry": "E", "area_percent_of_strongest": "<1", "kinetic_energy_and_motion": "O 61%, Zn 36%; stretches Zn–O"}, {"frequency_cm-1": 283, "symmetry": "A1", "area_percent_of_strongest": 27, "kinetic_energy_and_motion": "O 49%, Ti 36%, Zn 15%"}, {"frequency_cm-1": 287, "symmetry": "B2", "area_percent_of_strongest": 22, "kinetic_energy_and_motion": "O 95%; stretches Zn–O"}, {"frequency_cm-1": 298, "symmetry": "B1", "area_percent_of_strongest": 1, "kinetic_energy_and_motion": "O 91%; stretches Zn–O"}, {"frequency_cm-1": 299, "symmetry": "E", "area_percent_of_strongest": "<1", "kinetic_energy_and_motion": "O 57%, Ti 32%"}, {"frequency_cm-1": 300, "symmetry": "A1", "area_percent_of_strongest": 5, "kinetic_energy_and_motion": "O 66%, Ti 19%; stretches Zn–O"}, {"frequency_cm-1": 304, "symmetry": "B2", "area_percent_of_strongest": "<1", "kinetic_energy_and_motion": "O 89%; stretches Zn–O"}, {"frequency_cm-1": 332, "symmetry": "E", "area_percent_of_strongest": "<1", "kinetic_energy_and_motion": "O 89%; stretches Zn–O"}, {"frequency_cm-1": 353, "symmetry": "E", "area_percent_of_strongest": "<1", "kinetic_energy_and_motion": "O 80%; stretches Zn–O"}, {"frequency_cm-1": 360, "symmetry": "A1", "area_percent_of_strongest": 65, "kinetic_energy_and_motion": "O 92%; stretches Zn–O and Ti–O"}, {"frequency_cm-1": 365, "symmetry": "B2", "area_percent_of_strongest": 8, "kinetic_energy_and_motion": "O 63%, Ti 23%"}, {"frequency_cm-1": 368, "symmetry": "E", "area_percent_of_strongest": "<1", "kinetic_energy_and_motion": "O 47%, Ti 42%"}, {"frequency_cm-1": 369, "symmetry": "B1", "area_percent_of_strongest": "<1", "kinetic_energy_and_motion": "O 74%, Ti 16%; stretches Zn–O and Ti–O"}, {"frequency_cm-1": 413, "symmetry": "E", "area_percent_of_strongest": 3, "kinetic_energy_and_motion": "O 72%, Ti 21%; stretches Zn–O"}, {"frequency_cm-1": 428, "symmetry": "E", "area_percent_of_strongest": "<1", "kinetic_energy_and_motion": "O 99%; stretches Ti–O"}, {"frequency_cm-1": 448, "symmetry": "B2", "area_percent_of_strongest": "<1", "kinetic_energy_and_motion": "O 66%, Ti 32%"}, {"frequency_cm-1": 459, "symmetry": "B1", "area_percent_of_strongest": 6, "kinetic_energy_and_motion": "O 95%; stretches Zn–O and Ti–O"}, {"frequency_cm-1": 465, "symmetry": "A1", "area_percent_of_strongest": 5, "kinetic_energy_and_motion": "O 97%"}, {"frequency_cm-1": 465, "symmetry": "E", "area_percent_of_strongest": 8, "kinetic_energy_and_motion": "O 92%; stretches Zn–O and Ti–O"}, {"frequency_cm-1": 472, "symmetry": "B2", "area_percent_of_strongest": 5, "kinetic_energy_and_motion": "O 74%, Ti 24%; stretches Ti–O"}, {"frequency_cm-1": 493, "symmetry": "B1", "area_percent_of_strongest": 5, "kinetic_energy_and_motion": "O 89%; stretches Zn–O"}, {"frequency_cm-1": 509, "symmetry": "B1", "area_percent_of_strongest": 5, "kinetic_energy_and_motion": "O 97%; stretches Zn–O"}, {"frequency_cm-1": 511, "symmetry": "A1", "area_percent_of_strongest": 10, "kinetic_energy_and_motion": "O 98%; stretches Zn–O"}, {"frequency_cm-1": 519, "symmetry": "E", "area_percent_of_strongest": 1, "kinetic_energy_and_motion": "O 86%"}, {"frequency_cm-1": 543, "symmetry": "B2", "area_percent_of_strongest": 1, "kinetic_energy_and_motion": "O 94%; stretches Zn–O and Ti–O"}, {"frequency_cm-1": 548, "symmetry": "E", "area_percent_of_strongest": 4, "kinetic_energy_and_motion": "O 91%; stretches Zn–O"}, {"frequency_cm-1": 577, "symmetry": "E", "area_percent_of_strongest": 8, "kinetic_energy_and_motion": "O 87%; stretches Ti–O and Zn–O"}, {"frequency_cm-1": 597, "symmetry": "A1", "area_percent_of_strongest": 20, "kinetic_energy_and_motion": "O 89%; stretches Ti–O and Zn–O"}, {"frequency_cm-1": 640, "symmetry": "E", "area_percent_of_strongest": "<1", "kinetic_energy_and_motion": "O 90%; stretches Zn–O and Ti–O"}, {"frequency_cm-1": 652, "symmetry": "B1", "area_percent_of_strongest": 1, "kinetic_energy_and_motion": "O 99%; stretches Ti–O"}, {"frequency_cm-1": 655, "symmetry": "B2", "area_percent_of_strongest": "<1", "kinetic_energy_and_motion": "O 90%; stretches Zn–O and Ti–O"}, {"frequency_cm-1": 689, "symmetry": "E", "area_percent_of_strongest": "<1", "kinetic_energy_and_motion": "O 94%; stretches Ti–O and Zn–O"}, {"frequency_cm-1": 712, "symmetry": "A1", "area_percent_of_strongest": 100, "kinetic_energy_and_motion": "O 98%; stretches Zn–O and Ti–O"}], "optical_modes_by_where_symmetry_allows_them": {"Raman": "9A1 + 10B1 + 11B2", "infrared": "11A2", "Raman and infrared": "20E"}, "mean_electronic_permittivity": 4.85}, "ground_state": {"method": "r²SCAN", "program": "dft", "energy_above_hull_meV_per_atom": 13, "magnetic_order": "none"}, "notes_on_the_results": {"notes": ["In the vibration at 712 cm⁻¹, with the largest move of an atom taken as 0.1 Å, the first-order changes of length include +0.04 to +0.10 Å for Ti–O (1.91 to 2.05 Å long, and changing most at 1.91) and −0.09 to +0.02 Å for Zn–O (1.97 to 2.15 Å long, and changing most at 1.97).", "With a least direct gap of only 2.79 eV in r²SCAN, the Raman strengths are rough, and in our test a gap of 1.2 eV gave ZnO the wrong strongest line. They grow fast as a gap narrows, so any error in the gap shows in them, and a laser of 2.33 eV that is near the real gap, or above it, gives other strengths, by resonance.", "Polar modes are given at their transverse frequencies, with only the Raman area that is scattered within about 15 cm⁻¹ of those. Their longitudinal and oblique waves scatter at other frequencies, up to 721 cm⁻¹, and are left out of the lines, the total and the shares.", "A separate calculation of its harmonic spectrum, by frozen waves, found no imaginary mode at its own wavevectors."]}, "run_times": {"this_property": ["r²SCAN DFPT Γ-point phonons, permittivity and Born charges with their ground state (28 atoms, 64 k-points, further k-points of its own for the field's response): 11 min on 4 vCPUs (Intel Xeon Platinum 8259CL).", "r²SCAN DFPT Raman tensors and χ⁽²⁾ with their ground state (28 atoms, 48 k-points, further k-points of its own for the field's response): 93 s on 16 vCPUs (AMD EPYC).", "Together these used 69 vCPU-minutes."]}}